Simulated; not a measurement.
{"material": "amorphous Ga₂O₃ on AlGaAs₂", "family": "amorphous insulators on silicon, germanium and other cubic channels", "design": {"channel": "AlGaAs2", "host": "Ga", "guest": null, "share": 0.2, "nitrogen": 0}, "what": "one periodic stack of amorphous Ga₂O₃ and AlGaAs₂(001), with two interfaces", "formula": "Al24Ga86As40O105", "method": "A stack is periodic, with two abrupt interfaces on AlGaAs₂(001), and has no native oxide, interlayer, hydrogen or fixed charge. Both of the channel's faces end in Al and Ga. The insulator has just enough extra anions to take the electrons of the faces' cut bonds. The channel is an unstrained, ordered cell of eight atoms, and not a random alloy. The insulator was melted and quenched between the faces by the learned potential PET-MAD, with every mass set to 25 u, under restraints that keep the channel whole, its back bonds free of anions, the anions apart and the film unpolarised. Then r²SCAN relaxed it for up to about eight steps at one k-point, with the channel's inner planes held, and lined up the two sides by the potentials at their atoms. The insulator's edges are medians over 6 cells of the glass alone, which PET-MAD quenched and r²SCAN relaxed. They are from PBE0 with 1/ε∞ of exact exchange, in one snapshot of PET-MAD's zero-point and 300 K vibrations. The channel's edges are HSE06's at r²SCAN's lattice, with the valence edge raised as spin–orbit coupling raises r²SCAN's. The code is our DFT code, but for the channel's lattice and spin–orbit shift and the glass's ε∞, which are VASP's.", "check_against_measurements": {"summary": "This method failed its check, against internal photoemission from one group on 12 channels and photoemission from seven groups on silicon. Between channels, a change in the insulator's conduction edge over the channel's valence edge was 0.68 eV off (root mean square), where 0.5 was allowed and predicting no change gives 0.70. A change of insulator was 0.69 eV off for electrons, against 0.64, and 0.87 for holes, against 0.92. Without silica, both were about twice as far off as predicting no change. Against internal photoemission, the conduction edges of insulators other than silica lay 0.5 eV too low on silicon, on average, and 0.5 eV too high on germanium. Barriers for holes were 0.7 eV too high on average, and Al₂O₃'s and HfO₂'s on silicon 0.9 to 2.3 eV too high. Nine of the alloy channels weren't compared, SiGe among them. The channel's gap, which the barrier for electrons subtracts, is unchecked, as are the density, the permittivity and the bonds.", "properties": {}}, "caveats": ["The potential feels no long-range field, and it sets where the ions near the interface end up, and so the interface's dipole. Melting eight pairs again in r²SCAN moved their mean barriers by up to 0.7 eV, and the standard errors leave that out.", "A stack has a gap if r²SCAN gives it over 0.3 eV at its one k-point. The others are averaged in, and the mean is unsound if they are the majority.", "By our own rule, a cell is partly crystallised if its cations' strongest Bragg peak is over half a perfect crystal's. Glassy ones have 0.15 to 0.4 of it, and some lie between.", "The hybrid's gaps of these glasses can miss those of real films by about 2 eV either way. Silica's is 9.9 eV against a measured 8.9 (Afanas'ev and Stesmans, 2000)."], "this_stack": {"electron_barrier_ev": 0.053, "hole_barrier_ev": 2.897, "r2scan_gap_at_one_k_point_ev": 1.516}, "mean_of_all_stacks": {"electron_barrier_ev": -0.785, "hole_barrier_ev": 3.735, "percent_with_a_gap": 80.0}, "partly_crystallised": false, "strongest_bragg_peak_of_the_cations": 0.179, "mean_atom_of_the_channel_faces": {"bonds_to_insulator_anions": 2.0, "bonds_to_insulator_cations": 0.375, "bonds_along_the_face": 0.0, "share_with_under_four_bonds": 0.062}, "largest_force_left_ev_angstrom": 0.048, "quench_ps": 14.7, "structure_from_learned_potential": {"lattice_angstrom": [[11.347, 0.0, 0.0], [0.0, 11.347, 0.0], [0.0, 0.0, 33.027]], "sites_fractional": [["Al", 0.0306, 0.0431, 0.4327], ["Ga", 0.2593, 0.2298, 0.4211], ["Al", 0.9717, 0.4483, 0.4374], ["Ga", 0.2381, 0.767, 0.4345], ["Al", 0.4701, 0.967, 0.4232], ["Ga", 0.7684, 0.2513, 0.423], ["Al", 0.534, 0.5176, 0.4383], ["Ga", 0.7586, 0.7143, 0.431], ["As", 0.1298, 0.3767, 0.3897], ["As", 0.381, 0.1116, 0.3785], ["As", 0.1136, 0.8809, 0.3887], ["As", 0.377, 0.626, 0.3956], ["As", 0.6221, 0.3753, 0.3889], ["As", 0.8858, 0.1221, 0.382], ["As", 0.6339, 0.8626, 0.3905], ["As", 0.884, 0.5992, 0.3874], ["Al", 0.006, 0.2557, 0.343], ["Ga", 0.2409, 0.9921, 0.3418], ["Al", 0.997, 0.7459, 0.3456], ["Ga", 0.2541, 0.5051, 0.3473], ["Al", 0.5029, 0.2514, 0.3427], ["Ga", 0.7502, 0.996, 0.3445], ["Al", 0.499, 0.746, 0.3466], ["Ga", 0.7475, 0.4958, 0.3433], ["As", 0.1246, 0.125, 0.3006], ["As", 0.3754, 0.375, 0.3006], ["As", 0.1246, 0.625, 0.3006], ["As", 0.3754, 0.875, 0.3006], ["As", 0.6246, 0.125, 0.3006], ["As", 0.8754, 0.375, 0.3006], ["As", 0.6246, 0.625, 0.3006], ["As", 0.8754, 0.875, 0.3006], ["Al", 0.0, 0.0, 0.2577], ["Ga", 0.25, 0.25, 0.2577], ["Al", 0.0, 0.5, 0.2577], ["Ga", 0.25, 0.75, 0.2577], ["Al", 0.5, 0.0, 0.2577], ["Ga", 0.75, 0.25, 0.2577], ["Al", 0.5, 0.5, 0.2577], ["Ga", 0.75, 0.75, 0.2577], ["As", 0.1246, 0.375, 0.2147], ["As", 0.3754, 0.125, 0.2147], ["As", 0.1246, 0.875, 0.2147], ["As", 0.3754, 0.625, 0.2147], ["As", 0.6246, 0.375, 0.2147], ["As", 0.8754, 0.125, 0.2147], ["As", 0.6246, 0.875, 0.2147], ["As", 0.8754, 0.625, 0.2147], ["Al", 0.0, 0.25, 0.1718], ["Ga", 0.25, 0.0, 0.1718], ["Al", 0.0, 0.75, 0.1718], ["Ga", 0.25, 0.5, 0.1718], ["Al", 0.5, 0.25, 0.1718], ["Ga", 0.75, 0.0, 0.1718], ["Al", 0.5, 0.75, 0.1718], ["Ga", 0.75, 0.5, 0.1718], ["As", 0.1246, 0.125, 0.1288], ["As", 0.3754, 0.375, 0.1288], ["As", 0.1246, 0.625, 0.1288], ["As", 0.3754, 0.875, 0.1288], ["As", 0.6246, 0.125, 0.1288], ["As", 0.8754, 0.375, 0.1288], ["As", 0.6246, 0.625, 0.1288], ["As", 0.8754, 0.875, 0.1288], ["Al", 0.9934, 0.0069, 0.0826], ["Ga", 0.2499, 0.2489, 0.0857], ["Al", 0.0018, 0.5033, 0.0848], ["Ga", 0.2471, 0.7532, 0.0862], ["Al", 0.5023, 0.0003, 0.0849], ["Ga", 0.7522, 0.2442, 0.0842], ["Al", 0.502, 0.4992, 0.0875], ["Ga", 0.7503, 0.7518, 0.0874], ["As", 0.1219, 0.37, 0.0414], ["As", 0.3927, 0.1433, 0.0421], ["As", 0.1154, 0.8703, 0.0427], ["As", 0.3845, 0.6285, 0.0444], ["As", 0.6263, 0.3761, 0.0453], ["As", 0.8667, 0.1308, 0.0332], ["As", 0.6209, 0.8635, 0.0422], ["As", 0.8856, 0.6457, 0.0454], ["Al", 0.9662, 0.2998, 0.9918], ["Ga", 0.2723, 0.9904, 0.0161], ["Al", 0.9681, 0.7707, 0.9865], ["Ga", 0.2778, 0.4816, 0.008], ["Al", 0.5026, 0.2877, 0.9921], ["Ga", 0.7383, 0.9757, 0.9939], ["Al", 0.5444, 0.6985, 0.9997], ["Ga", 0.7638, 0.5055, 0.0111], ["O", 0.6511, 0.3026, 0.6907], ["O", 0.0623, 0.539, 0.8932], ["O", 0.8383, 0.2215, 0.5491], ["O", 0.41, 0.9012, 0.6792], ["O", 0.4965, 0.0522, 0.4664], ["O", 0.1804, 0.3955, 0.8207], ["O", 0.6284, 0.2645, 0.6075], ["O", 0.5043, 0.6495, 0.534], ["O", 0.5781, 0.5598, 0.7967], ["O", 0.514, 0.4514, 0.4855], ["O", 0.5711, 0.8062, 0.6007], ["Ga", 0.916, 0.2392, 0.8979], ["Ga", 0.9365, 0.9728, 0.76], ["O", 0.3222, 0.5171, 0.7634], ["O", 0.3568, 0.8827, 0.4493], ["Ga", 0.6199, 0.1417, 0.9143], ["Ga", 0.2173, 0.2197, 0.6343], ["Ga", 0.6461, 0.6984, 0.6356], ["Ga", 0.6955, 0.4557, 0.6979], ["Ga", 0.3801, 0.9667, 0.4976], ["Ga", 0.9539, 0.4278, 0.746], ["O", 0.4367, 0.2787, 0.7574], ["Ga", 0.9832, 0.6965, 0.7477], ["O", 0.8356, 0.3825, 0.9043], ["O", 0.9752, 0.5273, 0.4823], ["Ga", 0.5814, 0.7317, 0.8083], ["O", 0.3344, 0.9466, 0.6068], ["Ga", 0.7974, 0.7502, 0.8705], ["O", 0.729, 0.5684, 0.6616], ["Ga", 0.1397, 0.6396, 0.9302], ["Ga", 0.6426, 0.1675, 0.6542], ["O", 0.6607, 0.1783, 0.7874], ["O", 0.007, 0.0852, 0.7241], ["Ga", 0.5486, 0.8751, 0.9238], ["O", 0.285, 0.2571, 0.9189], ["O", 0.3971, 0.3935, 0.9777], ["Ga", 0.2075, 0.9058, 0.9338], ["O", 0.9682, 0.5295, 0.6327], ["Ga", 0.0251, 0.4032, 0.6581], ["O", 0.0101, 0.8395, 0.7807], ["O", 0.1506, 0.7004, 0.7479], ["Ga", 0.5165, 0.9804, 0.8451], ["O", 0.9557, 0.6346, 0.5468], ["O", 0.7387, 0.1755, 0.4719], ["O", 0.8227, 0.1955, 0.8535], ["O", 0.2306, 0.1409, 0.6821], ["O", 0.9397, 0.5701, 0.7811], ["O", 0.9318, 0.33, 0.6999], ["O", 0.2639, 0.3269, 0.5389], ["O", 0.5118, 0.5947, 0.6229], ["Ga", 0.4911, 0.3031, 0.7057], ["Ga", 0.2866, 0.0371, 0.8008], ["O", 0.9327, 0.034, 0.4739], ["O", 0.945, 0.3019, 0.785], ["Ga", 0.162, 0.7838, 0.795], ["O", 0.6499, 0.7776, 0.8931], ["O", 0.6001, 0.8977, 0.8075], ["O", 0.8065, 0.7382, 0.6191], ["Ga", 0.688, 0.0057, 0.7717], ["Ga", 0.5802, 0.8028, 0.5444], ["O", 0.0561, 0.2391, 0.8675], ["O", 0.2726, 0.0641, 0.5217], ["O", 0.4912, 0.7371, 0.7573], ["O", 0.5865, 0.5082, 0.8906], ["O", 0.5631, 0.2247, 0.5267], ["Ga", 0.5212, 0.2413, 0.8115], ["O", 0.1807, 0.2839, 0.7579], ["O", 0.7455, 0.4098, 0.8243], ["O", 0.8801, 0.4268, 0.9796], ["O", 0.4265, 0.1, 0.8227], ["O", 0.5333, 0.4941, 0.7106], ["O", 0.1389, 0.1362, 0.5932], ["Ga", 0.469, 0.3073, 0.6076], ["O", 0.8065, 0.6228, 0.907], ["Ga", 0.6912, 0.2955, 0.555], ["Ga", 0.4806, 0.9222, 0.625], ["O", 0.7812, 0.4644, 0.7443], ["O", 0.5082, 0.737, 0.9502], ["Ga", 0.9216, 0.1757, 0.6824], ["Ga", 0.5139, 0.8399, 0.716], ["O", 0.3281, 0.2665, 0.4708], ["O", 0.4701, 0.9135, 0.5367], ["O", 0.0432, 0.2007, 0.5202], ["O", 0.6387, 0.7948, 0.6824], ["O", 0.857, 0.8788, 0.9715], ["O", 0.1461, 0.1356, 0.4483], ["Ga", 0.4707, 0.5749, 0.7534], ["Ga", 0.1861, 0.4298, 0.5757], ["O", 0.5959, 0.2385, 0.9557], ["O", 0.9711, 0.2418, 0.6328], ["O", 0.3579, 0.1928, 0.6045], ["O", 0.7983, 0.934, 0.7339], ["Ga", 0.0883, 0.2576, 0.811], ["O", 0.8629, 0.0845, 0.9155], ["O", 0.8863, 0.8846, 0.8769], ["O", 0.5824, 0.9853, 0.729], ["Ga", 0.9176, 0.5157, 0.9275], ["O", 0.4768, 0.4115, 0.5647], ["Ga", 0.6379, 0.5677, 0.5143], ["Ga", 0.3706, 0.0528, 0.6949], ["Ga", 0.4251, 0.3369, 0.5135], ["O", 0.08, 0.4871, 0.7121], ["O", 0.8978, 0.3193, 0.4531], ["O", 0.43, 0.9032, 0.8844], ["Ga", 0.3148, 0.4102, 0.9269], ["O", 0.2741, 0.8818, 0.819], ["Ga", 0.1773, 0.5222, 0.8529], ["Ga", 0.9173, 0.4814, 0.5354], ["Ga", 0.8466, 0.9145, 0.4991], ["O", 0.6547, 0.5971, 0.9797], ["O", 0.1463, 0.7332, 0.4777], ["O", 0.6475, 0.0278, 0.8743], ["O", 0.6964, 0.9543, 0.5137], ["Ga", 0.0008, 0.6979, 0.4953], ["O", 0.2934, 0.0327, 0.7449], ["O", 0.324, 0.9476, 0.967], ["O", 0.8702, 0.7771, 0.4669], ["Ga", 0.8514, 0.746, 0.5665], ["Ga", 0.8116, 0.0312, 0.8591], ["Ga", 0.4686, 0.5184, 0.8493], ["Ga", 0.3263, 0.7711, 0.8613], ["O", 0.784, 0.0994, 0.6744], ["Ga", 0.6917, 0.3854, 0.8769], ["Ga", 0.4293, 0.5317, 0.6644], ["O", 0.2004, 0.6753, 0.8352], ["Ga", 0.1986, 0.2059, 0.5034], ["O", 0.4186, 0.372, 0.6571], ["O", 0.4314, 0.3739, 0.8252], ["O", 0.6155, 0.0083, 0.6396], ["O", 0.1181, 0.0287, 0.9127], ["O", 0.716, 0.7106, 0.5355], ["O", 0.2272, 0.5248, 0.9565], ["O", 0.239, 0.7596, 0.9098], ["Ga", 0.3089, 0.364, 0.7825], ["Ga", 0.7963, 0.2622, 0.8042], ["O", 0.0616, 0.8463, 0.9504], ["Ga", 0.1461, 0.1897, 0.9113], ["O", 0.6225, 0.9978, 0.9516], ["Ga", 0.2138, 0.5708, 0.7228], ["Ga", 0.4258, 0.5702, 0.5738], ["O", 0.0219, 0.252, 0.9454], ["O", 0.8333, 0.0195, 0.8026], ["Ga", 0.2812, 0.0639, 0.5774], ["Ga", 0.707, 0.9506, 0.6858], ["O", 0.4555, 0.6858, 0.8438], ["Ga", 0.1624, 0.1372, 0.7354], ["O", 0.27, 0.5628, 0.5805], ["O", 0.6498, 0.6117, 0.4575], ["O", 0.9167, 0.7266, 0.7008], ["O", 0.1369, 0.0992, 0.8002], ["Ga", 0.0, 0.2269, 0.5763], ["Ga", 0.8821, 0.638, 0.6575], ["Ga", 0.6393, 0.6346, 0.9231], ["O", 0.5927, 0.2564, 0.8714], ["O", 0.7474, 0.4501, 0.5362], ["O", 0.747, 0.6956, 0.8197], ["O", 0.3253, 0.5097, 0.8823], ["Ga", 0.9537, 0.9514, 0.926], ["O", 0.1728, 0.3741, 0.6315], ["O", 0.4835, 0.1585, 0.6798], ["Ga", 0.6221, 0.0915, 0.4986], ["O", 0.0009, 0.6345, 0.9607], ["Ga", 0.8956, 0.1908, 0.495], ["Ga", 0.7675, 0.5462, 0.7936], ["O", 0.3296, 0.6237, 0.6905], ["O", 0.9355, 0.8595, 0.5404], ["O", 0.0259, 0.3935, 0.5639]]}, "structure_after_r2scan": {"lattice_angstrom": [[11.347, 0.0, 0.0], [0.0, 11.347, 0.0], [0.0, 0.0, 33.027]], "sites_fractional": [["Al", 0.022, 0.0417, 0.4333], ["Ga", 0.2537, 0.2264, 0.4214], ["Al", 0.9658, 0.4462, 0.4363], ["Ga", 0.2353, 0.7653, 0.4337], ["Al", 0.463, 0.9651, 0.4245], ["Ga", 0.7615, 0.2508, 0.4215], ["Al", 0.5299, 0.5182, 0.4376], ["Ga", 0.7531, 0.7175, 0.4316], ["As", 0.1275, 0.3756, 0.39], ["As", 0.3785, 0.1107, 0.3793], ["As", 0.1113, 0.8816, 0.3889], ["As", 0.3742, 0.6259, 0.3953], ["As", 0.6188, 0.3768, 0.3884], ["As", 0.8815, 0.1214, 0.3818], ["As", 0.6302, 0.8639, 0.3916], ["As", 0.8803, 0.6021, 0.3879], ["Al", 0.0043, 0.2543, 0.3431], ["Ga", 0.2397, 0.9915, 0.3418], ["Al", 0.9963, 0.7456, 0.3456], ["Ga", 0.2525, 0.5036, 0.3469], ["Al", 0.5011, 0.2501, 0.3428], ["Ga", 0.7476, 0.9946, 0.3442], ["Al", 0.4977, 0.7455, 0.3466], ["Ga", 0.7468, 0.496, 0.3431], ["As", 0.1246, 0.125, 0.3006], ["As", 0.3754, 0.375, 0.3006], ["As", 0.1246, 0.625, 0.3006], ["As", 0.3754, 0.875, 0.3006], ["As", 0.6246, 0.125, 0.3006], ["As", 0.8754, 0.375, 0.3006], ["As", 0.6246, 0.625, 0.3006], ["As", 0.8754, 0.875, 0.3006], ["Al", 0.0, 0.0, 0.2577], ["Ga", 0.25, 0.25, 0.2577], ["Al", 0.0, 0.5, 0.2577], ["Ga", 0.25, 0.75, 0.2577], ["Al", 0.5, 0.0, 0.2577], ["Ga", 0.75, 0.25, 0.2577], ["Al", 0.5, 0.5, 0.2577], ["Ga", 0.75, 0.75, 0.2577], ["As", 0.1246, 0.375, 0.2147], ["As", 0.3754, 0.125, 0.2147], ["As", 0.1246, 0.875, 0.2147], ["As", 0.3754, 0.625, 0.2147], ["As", 0.6246, 0.375, 0.2147], ["As", 0.8754, 0.125, 0.2147], ["As", 0.6246, 0.875, 0.2147], ["As", 0.8754, 0.625, 0.2147], ["Al", 0.0, 0.25, 0.1718], ["Ga", 0.25, 0.0, 0.1718], ["Al", 0.0, 0.75, 0.1718], ["Ga", 0.25, 0.5, 0.1718], ["Al", 0.5, 0.25, 0.1718], ["Ga", 0.75, 0.0, 0.1718], ["Al", 0.5, 0.75, 0.1718], ["Ga", 0.75, 0.5, 0.1718], ["As", 0.1246, 0.125, 0.1288], ["As", 0.3754, 0.375, 0.1288], ["As", 0.1246, 0.625, 0.1288], ["As", 0.3754, 0.875, 0.1288], ["As", 0.6246, 0.125, 0.1288], ["As", 0.8754, 0.375, 0.1288], ["As", 0.6246, 0.625, 0.1288], ["As", 0.8754, 0.875, 0.1288], ["Al", 0.9935, 0.007, 0.0821], ["Ga", 0.2486, 0.2497, 0.0857], ["Al", 0.0006, 0.5045, 0.0846], ["Ga", 0.2456, 0.7544, 0.0863], ["Al", 0.5008, 0.0009, 0.0848], ["Ga", 0.7517, 0.2449, 0.084], ["Al", 0.5013, 0.5, 0.0873], ["Ga", 0.749, 0.7529, 0.0872], ["As", 0.119, 0.3701, 0.0407], ["As", 0.3915, 0.1442, 0.0415], ["As", 0.115, 0.8699, 0.0413], ["As", 0.3821, 0.6295, 0.0444], ["As", 0.6259, 0.3771, 0.0445], ["As", 0.8647, 0.1315, 0.0318], ["As", 0.6175, 0.8639, 0.0416], ["As", 0.8853, 0.6484, 0.0445], ["Al", 0.9648, 0.3019, 0.9904], ["Ga", 0.2712, 0.9922, 0.014], ["Al", 0.9637, 0.7769, 0.9854], ["Ga", 0.2741, 0.4835, 0.008], ["Al", 0.4987, 0.2884, 0.9923], ["Ga", 0.7321, 0.9773, 0.9927], ["Al", 0.5397, 0.6995, 0.9994], ["Ga", 0.7621, 0.5084, 0.0104], ["O", 0.6305, 0.2979, 0.6905], ["O", 0.0577, 0.5376, 0.8928], ["O", 0.8273, 0.2252, 0.5482], ["O", 0.4043, 0.8876, 0.6792], ["O", 0.4844, 0.0509, 0.468], ["O", 0.1734, 0.3983, 0.8187], ["O", 0.6174, 0.263, 0.6071], ["O", 0.4936, 0.6527, 0.5333], ["O", 0.5719, 0.5629, 0.7965], ["O", 0.505, 0.4541, 0.4848], ["O", 0.5574, 0.8004, 0.6009], ["Ga", 0.9101, 0.2437, 0.8966], ["Ga", 0.931, 0.9796, 0.7597], ["O", 0.3137, 0.5191, 0.7596], ["O", 0.3508, 0.8801, 0.4507], ["Ga", 0.61, 0.1436, 0.9141], ["Ga", 0.1995, 0.2305, 0.6317], ["Ga", 0.6339, 0.6927, 0.6365], ["Ga", 0.6782, 0.4511, 0.6981], ["Ga", 0.3703, 0.9665, 0.4991], ["Ga", 0.9363, 0.4295, 0.7443], ["O", 0.4262, 0.2786, 0.7564], ["Ga", 0.9685, 0.7013, 0.7468], ["O", 0.8281, 0.3856, 0.904], ["O", 0.9636, 0.5248, 0.4816], ["Ga", 0.5728, 0.7348, 0.809], ["O", 0.3313, 0.9839, 0.6191], ["Ga", 0.7885, 0.7536, 0.8703], ["O", 0.7185, 0.5609, 0.661], ["Ga", 0.1359, 0.6406, 0.9293], ["Ga", 0.6301, 0.1624, 0.6534], ["O", 0.6517, 0.1809, 0.7868], ["O", 0.9968, 0.0919, 0.7229], ["Ga", 0.5368, 0.8759, 0.9235], ["O", 0.2786, 0.2596, 0.9164], ["O", 0.3906, 0.392, 0.9777], ["Ga", 0.2003, 0.912, 0.9314], ["O", 0.9559, 0.5324, 0.63], ["Ga", 0.0115, 0.4084, 0.657], ["O", 0.0026, 0.8434, 0.7791], ["O", 0.1356, 0.6959, 0.7473], ["Ga", 0.5075, 0.9848, 0.8439], ["O", 0.9433, 0.6465, 0.5439], ["O", 0.7292, 0.1757, 0.4704], ["O", 0.8132, 0.2008, 0.8529], ["O", 0.2106, 0.1458, 0.6782], ["O", 0.9223, 0.5731, 0.7789], ["O", 0.909, 0.336, 0.6975], ["O", 0.2499, 0.3366, 0.536], ["O", 0.4998, 0.5908, 0.6229], ["Ga", 0.4709, 0.2854, 0.7038], ["Ga", 0.2809, 0.0349, 0.7949], ["O", 0.9215, 0.034, 0.474], ["O", 0.9358, 0.3039, 0.7834], ["Ga", 0.1527, 0.7826, 0.7934], ["O", 0.6411, 0.7801, 0.893], ["O", 0.5928, 0.9007, 0.8069], ["O", 0.7911, 0.7339, 0.6186], ["Ga", 0.6825, 0.0073, 0.7714], ["Ga", 0.5679, 0.8065, 0.5444], ["O", 0.0486, 0.2428, 0.865], ["O", 0.2633, 0.0657, 0.5233], ["O", 0.4812, 0.7402, 0.7583], ["O", 0.5797, 0.51, 0.8905], ["O", 0.5547, 0.2293, 0.5261], ["Ga", 0.5116, 0.2433, 0.8104], ["O", 0.1734, 0.2875, 0.7552], ["O", 0.7366, 0.4122, 0.8246], ["O", 0.8806, 0.4312, 0.9787], ["O", 0.4173, 0.1004, 0.8195], ["O", 0.5234, 0.5101, 0.709], ["O", 0.1263, 0.14, 0.5914], ["Ga", 0.4599, 0.3124, 0.608], ["O", 0.7999, 0.6258, 0.9063], ["Ga", 0.6808, 0.2998, 0.555], ["Ga", 0.477, 0.9168, 0.6266], ["O", 0.7627, 0.4591, 0.7449], ["O", 0.4999, 0.7381, 0.9502], ["Ga", 0.9108, 0.1806, 0.6812], ["Ga", 0.5098, 0.8423, 0.7172], ["O", 0.3225, 0.2629, 0.471], ["O", 0.446, 0.9101, 0.5418], ["O", 0.0328, 0.2048, 0.5189], ["O", 0.6326, 0.7925, 0.6829], ["O", 0.8487, 0.8802, 0.9696], ["O", 0.139, 0.1338, 0.4484], ["Ga", 0.4642, 0.5775, 0.7543], ["Ga", 0.174, 0.4378, 0.5737], ["O", 0.5921, 0.2423, 0.9552], ["O", 0.9643, 0.2463, 0.6319], ["O", 0.3395, 0.2112, 0.6007], ["O", 0.7953, 0.9345, 0.7337], ["Ga", 0.081, 0.2602, 0.8086], ["O", 0.8566, 0.0887, 0.9144], ["O", 0.8766, 0.8885, 0.8759], ["O", 0.5808, 0.9864, 0.728], ["Ga", 0.912, 0.5195, 0.9267], ["O", 0.4674, 0.4147, 0.5643], ["Ga", 0.6279, 0.5723, 0.514], ["Ga", 0.3407, 0.0398, 0.6821], ["Ga", 0.4142, 0.3415, 0.513], ["O", 0.0647, 0.4842, 0.7106], ["O", 0.8907, 0.3178, 0.4512], ["O", 0.4215, 0.9044, 0.8827], ["Ga", 0.3082, 0.411, 0.9272], ["O", 0.2676, 0.8813, 0.8154], ["Ga", 0.1707, 0.5222, 0.8522], ["Ga", 0.9051, 0.4897, 0.536], ["Ga", 0.8332, 0.9185, 0.5011], ["O", 0.6509, 0.5997, 0.9793], ["O", 0.1389, 0.7266, 0.4754], ["O", 0.6382, 0.0322, 0.8731], ["O", 0.6763, 0.9532, 0.5116], ["Ga", 0.9928, 0.6895, 0.4909], ["O", 0.2808, 0.031, 0.7388], ["O", 0.3188, 0.9555, 0.9638], ["O", 0.8642, 0.7808, 0.4685], ["Ga", 0.8385, 0.7542, 0.5667], ["Ga", 0.8026, 0.0363, 0.8587], ["Ga", 0.4605, 0.5194, 0.8502], ["Ga", 0.3172, 0.7742, 0.8596], ["O", 0.7746, 0.1017, 0.674], ["Ga", 0.6837, 0.3853, 0.877], ["Ga", 0.4152, 0.5316, 0.6651], ["O", 0.1923, 0.6757, 0.8339], ["Ga", 0.1893, 0.2075, 0.5033], ["O", 0.4067, 0.3705, 0.6581], ["O", 0.4252, 0.3797, 0.8227], ["O", 0.6128, 0.0025, 0.6389], ["O", 0.1127, 0.0313, 0.9078], ["O", 0.7044, 0.7155, 0.5349], ["O", 0.2233, 0.528, 0.9564], ["O", 0.2301, 0.7634, 0.9083], ["Ga", 0.3003, 0.3679, 0.7805], ["Ga", 0.7867, 0.2663, 0.8034], ["O", 0.0559, 0.8593, 0.9509], ["Ga", 0.1401, 0.1916, 0.9085], ["O", 0.6127, 0.9992, 0.9504], ["Ga", 0.1987, 0.5699, 0.7204], ["Ga", 0.4156, 0.5731, 0.5734], ["O", 0.0181, 0.2545, 0.9435], ["O", 0.8267, 0.0251, 0.8021], ["Ga", 0.2729, 0.0724, 0.5785], ["Ga", 0.7041, 0.9486, 0.6858], ["O", 0.4465, 0.6863, 0.8436], ["Ga", 0.1542, 0.1404, 0.733], ["O", 0.2587, 0.5701, 0.5767], ["O", 0.6449, 0.6123, 0.457], ["O", 0.9042, 0.7258, 0.6992], ["O", 0.1318, 0.1019, 0.7969], ["Ga", 0.9878, 0.2312, 0.5746], ["Ga", 0.8683, 0.6361, 0.6565], ["Ga", 0.6332, 0.6368, 0.923], ["O", 0.5809, 0.2588, 0.8711], ["O", 0.7368, 0.4552, 0.5365], ["O", 0.7374, 0.6987, 0.8197], ["O", 0.3174, 0.5093, 0.8818], ["Ga", 0.945, 0.9547, 0.9248], ["O", 0.1602, 0.385, 0.6297], ["O", 0.4652, 0.1469, 0.6754], ["Ga", 0.6121, 0.0971, 0.4979], ["O", 0.9959, 0.6435, 0.9582], ["Ga", 0.8858, 0.1932, 0.4938], ["Ga", 0.7538, 0.5478, 0.7933], ["O", 0.2988, 0.62, 0.6827], ["O", 0.9042, 0.8873, 0.5483], ["O", 0.0141, 0.399, 0.5624]]}, "definitions": "The barrier for holes is the channel's valence edge less the insulator's, and that for electrons is the insulator's conduction edge less the channel's. By our own rule, the glass's valence edge passes over one filled level for every 20 anions, which in oxides usually puts it 0.2 to 0.7 eV under the highest, and with nitrogen can put it further. Its conduction edge passes over up to as many empty levels that are spread over fewer than ten atoms.", "run_times": ["r²SCAN and HSE06 on the channel's crystal in our DFT code (8 atoms): 41 s on 16 vCPUs (AMD EPYC).", "melt, quench and vibrations of the glass with PET-MAD, 6 runs (125 atoms): 2,142 to 2,286 s each on 4 vCPUs (AMD EPYC).", "r²SCAN relaxation of the glass in our DFT code, 6 runs (125 atoms): 135 to 645 s each on 16 vCPUs (AMD EPYC, Intel Xeon).", "levels of the glass in our DFT code, once with HSE06 and twice with dielectric-dependent PBE0, 6 runs (125 atoms): 434 to 827 s each on 16 vCPUs (AMD EPYC).", "melt and quench of the insulator on the channel with PET-MAD, 10 runs (255 atoms): 615 to 2,002 s each on 16 vCPUs (AMD EPYC, Intel Xeon).", "r²SCAN relaxation of the stack in our DFT code, 10 runs (255 atoms): 209 to 672 s each on 16 vCPUs (AMD EPYC, Intel Xeon)."]}